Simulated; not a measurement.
{"formula": "Ba3Sn2O7", "space_group": "I4/mmm", "property": "point defect", "of": {"defect": "O vacancy", "site": ["O", "2b", 0, 0, 0.5]}, "method": {"name": "DD-RSH-CAM supercell at one k-point, with the atoms held where r²SCAN left them after a search in PBEsol, and corrected for its size", "program": "VASP 6.6.1, with our DFT code for the band gap and the permittivities, and pydefect 0.10.1 for the correction", "known_error": "Seven anion vacancies' levels were 0.2 eV from measured ones on average."}, "notes": ["Charges from +2 to 0 were calculated, in a supercell of 108 atoms whose images lie 12.4 Å apart. There, at one mean-value k-point, away from Γ, VASP relaxed nine defect structures with PBEsol, and then, with r²SCAN, the best at each charge that the defect held. A relaxation stops, often at its first step in the second functional, once it is predicted to gain under 4 meV more in the first or 8 meV in the second, and that gain is counted. One that runs out of steps may have up to 50 meV left. The size correction (after Kumagai and Oba) uses a static permittivity of 14.0 to 18.8 by axis. Of three sites it is on the one that is lowest at a charge of +2, by 0.24 and 0.31 eV in PBEsol. Its other charges were started only there, and on another site its levels may differ.", "VASP then ran DD-RSH-CAM on three of the defect's structures and on the perfect cell, with the atoms held. Those are the states that were stable in r²SCAN or might become so, and the hybrid hasn't tested any other charge. The valence-band top is the perfect cell's highest level, moved by r²SCAN's step from its k-point to the true top, and the gap of 4.8 eV is DD-RSH-CAM's by our DFT code. These values leave out spin–orbit coupling, which hardly changes the ground state's gap. DD-RSH-CAM's share of exact exchange falls from 100% at short range to 24% at long range, which is the inverse of the crystal's electronic permittivity, and is half way between at 0.3 Å.", "The remaining notes are on the crystal's structure and ground state.", "The gap in r²SCAN is typically 20 to 30% too narrow, by our tests."], "caution": "Some of these results are doubtful; see the notes after them.", "values": {"host_band_gap_eV": 4.84, "stable_charges": [2, 1, 0], "further_charges_may_be_stable": true, "transition_levels": [{"charges": "+2/+1", "above_valence_band_eV": 3.53, "below_conduction_band_eV": 1.31}, {"charges": "+1/0", "above_valence_band_eV": 3.63, "below_conduction_band_eV": 1.21}]}, "structure": {"cell": {"a": 4.148, "c": 21.564}, "sites": [["Ba", "2a", 0, 0, 0], ["Ba", "4e", 0, 0, 0.1853], ["Sn", "4e", 0, 0, 0.4038], ["O", "2b", 0, 0, 0.5], ["O", "4e", 0, 0, 0.3084], ["O", "8g", 0, 0.5, 0.0952]], "relaxed_in": "r²SCAN", "starting_structure": "a calculated one from the Open Quantum Materials Database"}, "ground_state": {"method": "r²SCAN", "program": "our DFT code", "energy_above_hull_meV_per_atom": 0, "magnetic_order": "none"}, "notes_on_the_results": {"notes": ["As the Fermi level rises through the gap, the defect's charge goes from +2 to +1, then 0. (+2/+1) lies 3.53 eV above the valence-band top and 1.31 eV below the conduction-band bottom. (+1/0) lies 3.63 eV above the valence-band top and 1.21 eV below the conduction-band bottom. No negative state was found to be stable in the gap.", "Counting from the valence-band top, the study from r²SCAN's energies, in HSE06's gap of 3.5 eV, has (+2/+1) at 2.60 eV; (+1/0) at 2.70 eV. That puts (+2/+1) 0.94 eV and (+1/0) 0.84 eV below HSE06's conduction-band bottom.", "At a charge of +2, its 2 nearest Sn (at first 2.07 Å away) move about 0.2 Å outwards. At a charge of +1, with one unpaired electron and 30% of the atoms' spin on two Sn, its 2 nearest Sn (at first 2.07 Å away) move about 0.05 Å outwards. At a charge of 0, its 2 nearest Sn (at first 2.07 Å away) move about 0.1 Å inwards.", "No run was made at a negative charge, since the search stops where PBEsol shows no level of the defect's own for more electrons, so such a state isn't ruled out.", "The charge +1 is stable by only 0.05 eV, which is within this method's error, so it may not be stable at all. In our tests on nine oxides of Zn, Cd or main-group metals, DD-RSH-CAM's gap was always wider than the measured one, by 0.7 eV on average. So this gap may be too wide, and levels may lie nearer one edge or both than is given."]}, "run_times": {"this_property": ["Our DFT code, r²SCAN DFPT permittivity and Born charges with their ground state (12 atoms, 100 k-points, further k-points of its own for the field's response): 11 s on 16 vCPUs (AMD EPYC).", "Our DFT code, RPA@r²SCAN dielectric matrix at one q-point with its ground state (12 atoms, 9 k-points, 774 empty bands, 150 eV screening cutoff): 14 s on 16 vCPUs (AMD EPYC).", "Our DFT code, DD-RSH-CAM single point (12 atoms, 64 k-points): 15 min on 16 vCPUs (Intel Xeon).", "Our DFT code, DD-RSH-CAM's screened stand-in single point with band energies (12 atoms, 64 k-points, bands at 1 k-point): 15 min on 16 vCPUs (Intel Xeon).", "Our DFT code, r²SCAN single point (12 atoms, 64 k-points): 6 s on 4 vCPUs (Intel Xeon 6975P-C).", "Our DFT code, HSE06 single point with band energies (12 atoms, 64 k-points, bands at 1 k-point): 16 min on 16 vCPUs (Intel Xeon).", "Our DFT code, r²SCAN single point with band energies (12 atoms, 147 k-points, bands at 4 k-points): 6 s on 4 vCPUs (AMD EPYC).", "Our DFT code, r²SCAN DFPT Γ-point phonons, permittivity and Born charges with their ground state (12 atoms, 100 k-points, further k-points of its own for the field's response): 27 s on 16 vCPUs (AMD EPYC).", "pydefect, finite-size charge corrections, 10 runs: 2 to 3 s each on 4 vCPUs (AMD EPYC), summing to 22 s.", "Its runs, timed or not, include those on the perfect crystal, and the semilocal search for the defect's structures."]}}